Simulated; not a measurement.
{"formula": "TiNb2S6", "space_group": "C2/m", "property": "electric field gradients and quadrupole couplings", "method": {"name": "r²SCAN+rVV10", "program": "dft", "known_error": "In our tests on 74 crystals, 83 quadrupole couplings of various elements lay typically 10% from the measured ones, and within 25% four times in five, though small ones can be far off."}, "notes": ["The gradients are for atoms at rest. Vzz is the tensor's principal value of largest size. A coupling is the size of eQVzz/h, for the isotope's tabulated quadrupole moment Q (Stone, IAEA, INDC(NDS)-0833, 2021). A site's number counts its element's sites in the structure's order."], "caution": "Some of these results are doubtful; see the notes after them.", "values": {"sites": {"Ti": {"Vzz_1e21_V_per_m2": -3.0, "asymmetry": 0.33, "isotope": "49Ti", "quadrupole_coupling_size_MHz": 17.9, "highest_NQR_line_MHz": 3.8}, "Nb": {"Vzz_1e21_V_per_m2": -6.51, "asymmetry": 0.13, "Vzz_axis": "at 57° to its shortest bond (to S)", "isotope": "93Nb", "quadrupole_coupling_size_MHz": 50.4, "highest_NQR_line_MHz": 8.39}, "S1": {"Vzz_1e21_V_per_m2": -1.57, "asymmetry": 0.34, "isotope": "33S", "quadrupole_coupling_size_MHz": 2.63, "highest_NQR_line_MHz": 1.34}, "S2": {"Vzz_1e21_V_per_m2": -1.09, "asymmetry": 0.4, "isotope": "33S", "quadrupole_coupling_size_MHz": 1.83, "highest_NQR_line_MHz": 0.936}, "S3": {"Vzz_1e21_V_per_m2": -1.47, "asymmetry": 0.23, "isotope": "33S", "quadrupole_coupling_size_MHz": 2.47, "highest_NQR_line_MHz": 1.25}}}, "structure": {"cell": {"a": 13.116, "b": 3.378, "c": 8.285, "beta": 108.32}, "sites": [["Ti", "2a", 0, 0, 0], ["Nb", "4i", 0.3321, 0, 0.6669], ["S", "4i", 0.0259, 0, 0.3042], ["S", "4i", 0.3101, 0, 0.3587], ["S", "4i", 0.3631, 0, 0.9756]], "relaxed_in": "r²SCAN+rVV10", "starting_structure": "a calculated one from the Alexandria database"}, "ground_state": {"method": "r²SCAN+rVV10", "program": "dft", "energy_above_hull_meV_per_atom": 32, "magnetic_order": "none"}, "notes_on_the_results": {"notes": ["By Löwdin's projections, Nb's d orbitals hold 3.95 electrons, and dxy + dx²−y² − (dxz + dyz)/2 − dz² is −0.09, with z along the axis of Vzz. These counts move charge from anions to cations, so they compare only between sites with like neighbours, and to about 0.03 electron. A positive imbalance makes Vzz more positive, but uneven p orbitals, which aren't counted, often outweigh it.", "At Ti, S1, S2 and S3, a coarser mesh of k-points may change the gradient by up to a quarter, or by 0.04 × 10²¹ V/m² where it is small."]}, "run_times": {"this_property": ["r²SCAN+rVV10 single point with electric field gradients, 2 runs (9 atoms): 15 s (1,120 k-points) and 24 s (2,304 k-points) on 16 vCPUs (AMD EPYC).", "r²SCAN+rVV10 single point (9 atoms, 480 k-points): 14 s on 16 vCPUs (AMD EPYC).", "Together these used 14 vCPU-minutes."]}}